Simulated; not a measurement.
{"formula": "Fe4Pt5Ga", "space_group": "P4/mmm", "property": "altermagnetism and spin splitting", "method": {"name": "r²SCAN", "program": "dft", "known_error": "Its classing of a given order agreed with a second analysis for all 137 antiferromagnets in our tests, so it is as sure as the calculated order and structure."}, "notes": ["In the calculated order, spins are parallel out to 7.37 Å, and opposed in all of the Fe2–Fe2 pairs at 7.43 Å and in none of the Fe1–Fe1 pairs at 7.80 Å. An element's sites are numbered as they come in the structure. The real crystal's pattern can be another.", "The values leave out spin–orbit coupling.", "The remaining notes are on the crystal's structure and ground state.", "r²SCAN puts the magnetic metals Cr, Fe and Co too low in energy beside many of their compounds, so one that has been made can seem unstable, most of all where that element is among its competing phases.", "r²SCAN can give a metal moments that are too large, or that the real one lacks, and can choose the wrong order."], "structure": {"cell": {"a": 2.758, "c": 18.483}, "sites": [["Fe", "2g", 0, 0, 0.0998], ["Fe", "2g", 0, 0, 0.2989], ["Pt", "1c", 0.5, 0.5, 0], ["Pt", "2h", 0.5, 0.5, 0.1996], ["Pt", "2h", 0.5, 0.5, 0.4016], ["Ga", "1b", 0, 0, 0.5]], "relaxed_in": "r²SCAN", "starting_structure": "a calculated one from the Alexandria database"}, "values": {"is_altermagnet": false, "largest_spin_moment_within_a_sphere_μB": 3.3}, "ground_state": {"method": "r²SCAN", "program": "dft", "energy_above_hull_meV_per_atom": 30, "magnetic_order": "antiferromagnetic"}, "notes_on_the_results": {"notes": ["It isn't an altermagnet, since a translation takes one spin's atoms to the other's, which makes the two spins' bands the same at every k-point. None of the orders that were searched is one."]}}